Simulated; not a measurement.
{"formula": "YInSnCl6", "space_group": "P312", "property": "orbital make-up of the electronic states", "method": {"name": "r²SCAN+rVV10, with Löwdin's projections of the states", "program": "our DFT code", "known_error": "In our tests on 61 crystals, our DFT code and VASP agreed within 0.05 eV on a centre and 1 point on a share nine times in ten, but another choice of orbitals often changes a share by 10 to 60% of itself, and typically moves a centre by 0.1 eV, or by 0.3 for an early metal's d and 0.7 for a metal's p."}, "notes": ["Our DFT code projects the states on free atoms' orbitals, made orthogonal by Löwdin's method, and our own script averages over energy, so counts and shares are approximate.", "A shell's centre is the mean energy of the middle 80% of its filled states, over all its element's atoms, and its marks are the means around their 10% and 90% points. Its count includes its share of the bonds, so a formally empty shell has one too.", "Energies are from the valence-band top, and states are counted down to −17 eV. A shell may have gaps between its marks, so its centre is a mean and needn't be a level. Weight in a distant band can pull a mark far out, and the centre too.", "The shares of the highest filled and the lowest empty state are means over any states that are degenerate with them. Those within 0.3 eV can differ, since a flatter band nearby can outweigh that state.", "The rest of the states lies in shells that aren't named, such as most elements' outer s, or in no orbital, as between the atoms. Most metals' empty p shells aren't projected on, so their neighbours' counts and shares take in part of that weight.", "The d shell of Y is wide enough to take in part of the neighbours' states, so its weight in the filled states can be too high.", "These states are calculated without spin–orbit coupling, which would split In 5p and Sn 5p.", "The remaining notes are on the crystal's structure and ground state.", "The gap of a halide in r²SCAN+rVV10 is typically 25 to 35% too narrow, by our tests.", "With spin–orbit coupling a gap in r²SCAN+rVV10 is usually too narrow, so it needn't be nearer the real one than the gap without."], "values": {"filled_shells": {"Y 4d": {"electrons_per_atom": 1.6, "centre_eV": null, "lower_mark_eV": null, "upper_mark_eV": -1.8}, "In 5s": {"electrons_per_atom": 2.0, "centre_eV": -1.97, "lower_mark_eV": -4.6, "upper_mark_eV": -0.3}, "In 5p": {"electrons_per_atom": 0.7, "centre_eV": null, "lower_mark_eV": null, "upper_mark_eV": -2.5}, "Sn 5s": {"electrons_per_atom": 2.0, "centre_eV": -4.72, "lower_mark_eV": -7.4, "upper_mark_eV": -0.5}, "Sn 5p": {"electrons_per_atom": 1.3, "centre_eV": null, "lower_mark_eV": null, "upper_mark_eV": -2.9}, "Cl 3p": {"electrons_per_atom": 5.4, "centre_eV": -2.97, "lower_mark_eV": -4.1, "upper_mark_eV": -1.8}}, "shares_within_0.3_eV_of_the_valence_band_top_percent": {"Cl 3p": 44, "In 5s": 36, "Sn 5s": 14, "Y 4d": 4, "Sn 5p": 1, "the rest": 2}, "shares_within_0.3_eV_of_the_conduction_band_bottom_percent": {"Sn 5p": 36, "In 5p": 24, "Y 4d": 22, "Cl 3p": 7, "the rest": 10}, "shares_of_the_highest_filled_state_percent": {"Cl 3p": 47, "In 5s": 32, "Sn 5s": 17, "Y 4d": 3, "the rest": 2}, "shares_of_the_lowest_empty_state_percent": {"Sn 5p": 46, "In 5p": 31, "Cl 3p": 8, "the rest": 15}}, "structure": {"cell": {"a": 7.196, "c": 6.362}, "sites": [["Y", "1a", 0, 0, 0], ["In", "1d", "1/3", "2/3", 0.5], ["Sn", "1e", "2/3", "1/3", 0], ["Cl", "6l", 0.3137, 0.0258, 0.2375]], "relaxed_in": "r²SCAN+rVV10", "starting_structure": "a calculated one from the Alexandria database"}, "ground_state": {"method": "r²SCAN+rVV10", "program": "our DFT code", "energy_above_hull_meV_per_atom": 63, "magnetic_order": "none"}, "notes_on_the_results": {"notes": ["Part of Y 4d lies far down, among the s bands, which pull its lower mark down to −15.1 eV, and can pull its centre too, which comes out at −4.89 eV, so neither is given as a value.", "Part of In 5p lies far down, among the s bands, which pull its lower mark down to −15.1 eV, and can pull its centre too, which comes out at −5.61 eV, so neither is given as a value.", "Part of Sn 5p lies far down, among the s bands, which pull its lower mark down to −15.1 eV, and can pull its centre too, which comes out at −5.30 eV, so neither is given as a value."]}, "run_times": {"this_property": ["Our DFT code, r²SCAN+rVV10 single point with density of states (9 atoms, 4×4×4 k-mesh, 9×9×9 k-mesh for the density of states): 15 s on 16 vCPUs (AMD EPYC)."]}}